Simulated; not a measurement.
{"formula": "Ca4RuAg", "space_group": "C2/c", "property": "Mössbauer parameters", "of": {"nucleus": "99Ru"}, "method": {"name": "r²SCAN", "program": "dft", "known_error": "In our tests its isomer shifts missed 11 measured ones by 0.06 mm/s on average, of a range of 1.9."}, "notes": ["The parameters are for atoms at rest. Velocities are for the γ ray of 89.4 keV. The coupling is eQVzz, for the excited level's tabulated quadrupole moment Q of +231 mb (Stone, IAEA, INDC(NDS)-0833, 2021).", "The isomer shift is against Ru metal, from the density at the nucleus by a straight line that is fitted to the measured shifts of 11 sites. Four of those are complex ions, which we calculated in salts of our own choice. We haven't compared this nucleus's calculated couplings with measured ones."], "structure": {"cell": {"a": 9.338, "b": 13.636, "c": 6.527, "beta": 122.45}, "sites": [["Ca", "8f", 0.1155, 0.1682, 0.0874], ["Ca", "8f", 0.2146, 0.4393, 0.2874], ["Ru", "4e", 0, 0.0017, 0.25], ["Ag", "4e", 0, 0.6373, 0.25]], "relaxed_in": "r²SCAN", "starting_structure": "a calculated one from the Alexandria database"}, "values": {"sites": {"Ru": {"isomer_shift_mm_per_s": -0.08, "quadrupole_coupling_mm_per_s": -0.77, "Vzz_1e21_V_per_m2": -9.89, "asymmetry": 0.15, "Vzz_axis": "along c"}}}, "ground_state": {"method": "r²SCAN", "program": "dft", "energy_above_hull_meV_per_atom": 73, "magnetic_order": "none"}, "notes_on_the_results": {"notes": ["By Löwdin's projections, Ru's d orbitals hold 7.82 electrons, and dxy + dx²−y² − (dxz + dyz)/2 − dz² is +0.11, with z along the axis of Vzz. These counts move charge from anions to cations, so they compare only between sites with like neighbours, and to about 0.03 electron. A positive imbalance makes Vzz more positive, but uneven p orbitals, which aren't counted, often outweigh it."]}, "run_times": {"this_property": ["r²SCAN single point with electric field gradients, 2 runs (12 atoms): 14 s (288 k-points) and 22 s (540 k-points) on 16 vCPUs (AMD EPYC).", "r²SCAN single point (12 atoms, 288 k-points): 19 s on 16 vCPUs (AMD EPYC).", "Together these used 15 vCPU-minutes."]}}